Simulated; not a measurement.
{"formula": "KScMo2O8", "space_group": "P-3m1", "property": "electric field gradients and quadrupole couplings", "method": {"name": "r²SCAN", "program": "dft", "known_error": "In our tests on 74 crystals, 83 quadrupole couplings of various elements lay typically 10% from the measured ones, and within 25% four times in five, though small ones can be far off."}, "notes": ["The gradients are for atoms at rest. Vzz is the tensor's principal value of largest size. A coupling is the size of eQVzz/h, for the isotope's tabulated quadrupole moment Q (Stone, IAEA, INDC(NDS)-0833, 2021). A site's number counts its element's sites in the structure's order.", "The remaining notes are on the crystal's structure and ground state.", "In a wide-gap oxide of Ti, V, Nb, Ta, Mo or W, the gap in r²SCAN is typically 0 to 15% below the measured edge of absorption, by our tests."], "values": {"sites": {"K": {"Vzz_1e21_V_per_m2": -2.53, "asymmetry": 0.0, "isotope": "39K", "quadrupole_coupling_size_MHz": 3.69, "highest_NQR_line_MHz": 1.85}, "Sc": {"Vzz_1e21_V_per_m2": -1.22, "asymmetry": 0.0, "Vzz_axis": "along c", "isotope": "45Sc", "quadrupole_coupling_size_MHz": 6.51, "highest_NQR_line_MHz": 1.4}, "Mo": {"Vzz_1e21_V_per_m2": 1.82, "asymmetry": 0.0, "isotope": "95Mo", "quadrupole_coupling_size_MHz": 0.968, "highest_NQR_line_MHz": 0.29}, "O1": {"Vzz_1e21_V_per_m2": 0.53, "asymmetry": 0.0, "isotope": "17O", "quadrupole_coupling_size_MHz": 0.33, "highest_NQR_line_MHz": 0.099}, "O2": {"Vzz_1e21_V_per_m2": 2.83, "asymmetry": 0.41, "isotope": "17O", "quadrupole_coupling_size_MHz": 1.75, "highest_NQR_line_MHz": 0.511}}}, "structure": {"cell": {"a": 5.793, "c": 7.171}, "sites": [["K", "1a", 0, 0, 0], ["Sc", "1b", 0, 0, 0.5], ["Mo", "2d", "1/3", "2/3", 0.2441], ["O", "2d", "1/3", "2/3", 0.0042], ["O", "6i", 0.1652, 0.8348, 0.3232]], "relaxed_in": "r²SCAN", "starting_structure": "a calculated one from the Materials Project"}, "ground_state": {"method": "r²SCAN", "program": "dft", "energy_above_hull_meV_per_atom": 0, "magnetic_order": "none"}, "run_times": {"this_property": ["r²SCAN single point with electric field gradients (12 atoms, 243 k-points): 12 s on 4 vCPUs (AMD EPYC)."]}}